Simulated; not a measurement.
{"formula": "K2BiF5", "space_group": "Pnma", "property": "lattice thermal conductivity", "of": {"temperature_K": 600}, "method": {"name": "the phonons' Boltzmann equation with three-phonon, four-phonon and isotope scattering, and wave-like tunnelling between branches, on forces from r²SCAN", "program": "The DFT code, phono3py 4.13 and FourPhonon 1.3, with our own scripts for the force constants", "known_error": "In our tests near 300 K, some in PBEsol, crystals that were too anharmonic for this method or had imaginary modes came out at 0.3 to 4 times the measured value."}, "notes": ["The crystal is taken as perfectly ordered, and any mixing of its elements on one kind of site, as in a solid solution, would usually lower the conductivity, and greatly if their masses differ widely.", "An element's sites are numbered in the order in which the structure lists them.", "Wavevectors q are in the reciprocal axes of the conventional cell.", "The vibrations are calculated without spin–orbit coupling, which can shift them with such heavy atoms.", "The remaining notes are on the crystal's structure and ground state.", "Without spin–orbit coupling, the gap in r²SCAN of a compound of Pb, Bi or Po can be far wider than the real one, as it is in PbTe and Bi₂Te₃.", "With spin–orbit coupling a gap in r²SCAN is usually too narrow, so it needn't be nearer the real one than the gap without."], "caution": "Some of these results are doubtful; see the notes after them.", "structure": {"cell": {"a": 11.195, "b": 7.514, "c": 6.617}, "sites": [["K", "8d", 0.1689, 0.0022, 0.0078], ["Bi", "4c", 0.044, 0.25, 0.5682], ["F", "4c", 0.1713, 0.25, 0.3143], ["F", "4c", 0.2189, 0.25, 0.7256], ["F", "4c", 0.4933, 0.25, 0.5967], ["F", "8d", 0.0951, 0.5414, 0.6176]], "relaxed_in": "r²SCAN", "starting_structure": "a calculated one from the Materials Project"}, "values": {"conductivity_W_per_m_K": null}, "ground_state": {"method": "r²SCAN", "program": "dft", "energy_above_hull_meV_per_atom": 0, "magnetic_order": "none"}, "notes_on_the_results": {"notes": ["The conductivity isn't settled, since in displacements as large as thermal motion's at 600 K the cubic forces are 37.1% of the harmonic ones, and we trust force constants of the lattice at rest only up to 30%. The fitted force constants give no imaginary phonon.", "Its phonons' widths are on average 26.8% of their frequencies, counting none as over 100%, where we trust this perturbation theory only up to 8%. Without four-phonon scattering, whose calculated rates are unsure once they are so high, the mean width would be 17.2%. The solution itself came to 0.60 W/(m K), as a mean over directions. That and the figures below may be far off, and count as no values. In our tests, crystals that were too anharmonic mostly came out at 0.4 to 0.9 times their measured conductivities, but CuI at 4 times. The force constants were fitted to the forces in 46 randomly displaced supercells, with Born charges found by perturbation theory with r²SCAN.", "By direction, the solution came to 0.50 W/(m K) along a, 0.73 along b and 0.57 along c.", "The heat capacity is 2.33 MJ/(m³ K). In displacements as large as classical thermal motion's, the cubic forces are 37% of the harmonic ones. The strongest bonds set that figure, which says little of a loosely held atom. Over all the modes, most of which carry little heat, the phonons' widths are on average 26.8% of their frequencies, and would be 17.2% without four-phonon scattering. Four-phonon collisions make 26% of the scattering of those that carry the heat.", "Half of the heat is carried by phonons below 35 cm⁻¹, and nine tenths below 226, in a spectrum that reaches 440. Half is carried by free paths of over 2.4 nm, in modes that hold 0.63% of the heat capacity. Half is carried by phonons that are faster than 1.6 km/s, and half by those that live longer than 1.4 ps. These medians follow whichever modes still carry the heat, so more scattering can raise them.", "By frequency, in steps of 50 cm⁻¹ from zero, the shares of the heat are 71, 12, 3, 2, 4 and 3%, with 5% above 300. By branch, counted from the lowest at each wavevector, the first 6 carry 21, 21, 19, 5, 4 and 2%, and the other 90 together 29%.", "These are the 8 modes with the largest shares of the heat on this mesh of 175 wavevectors, each with its number of equivalent wavevectors, its frequency, speed and lifetime, and their joint share: branch 3 at q = (0, 1/5, 0), ×2, 34 cm⁻¹, 3.5 km/s, 2.9 ps, 4.2%; branch 2 at q = (1/5, 1/5, 1/7), ×8, 23 cm⁻¹, 1.6 km/s, 3.6 ps, 2.7%; branch 3 at q = (0, 0, 1/7), ×2, 23 cm⁻¹, 3.0 km/s, 3.2 ps, 2.7%; branch 3 at q = (1/5, 1/5, 0), ×4, 37 cm⁻¹, 2.9 km/s, 1.8 ps, 2.7%; branch 1 at q = (1/5, 0, 0), ×2, 9 cm⁻¹, 1.6 km/s, 16 ps, 2.6%; branch 3 at q = (1/5, 0, 0), ×2, 16 cm⁻¹, 2.5 km/s, 5.5 ps, 2.4%; branch 2 at q = (1/5, 0, 1/7), ×4, 19 cm⁻¹, 1.9 km/s, 4.4 ps, 2.3%; branch 2 at q = (0, 0, 1/7), ×2, 15 cm⁻¹, 2.0 km/s, 6.3 ps, 2.3%. The modes nearest Γ also stand for the longer waves that the mesh misses, so their shares, and those of the lowest frequencies, depend on the mesh. The four-phonon rates are sampled at random, so the lifetime and share of a mode that is scattered mostly that way can be far off.", "It would be 10% higher without four-phonon scattering, the same with one isotope of each element, and the same by relaxation times. Tunnelling between modes gives 73% of it, or 0.44 W/(m K), which is left out of the shares of the heat above. Our own correction for the longest sound waves, which phono3py's mesh samples poorly, gives 5% of the conductivity. In grains of 100 nm, whose walls scatter every phonon, it is 0.59 W/(m K), or 98% as much. That includes 0.44 W/(m K) of tunnelling, which was calculated again with the walls' scattering added to the modes' widths. Of the heat in those grains, tunnelling aside, half is carried below 35 cm⁻¹ and nine tenths below 238, and the lowest three branches carry 59%. With tunnelling, the conductivity within such a grain is 0.49 W/(m K) along a, 0.72 along b and 0.57 along c. Tunnelling isn't calculated again for the mean values without four-phonon scattering and with one isotope of each element, but is held at 0.44 W/(m K).", "By the fitted force constants, the lowest optical mode at Γ is 42 cm⁻¹, moving the atoms mostly along b, with 66% of its kinetic energy on Bi, 20% on F (10% on F4) and 14% on K; and the lowest mode of the waves that double the cell, at q = (1/2, 0, 0), is 23 cm⁻¹, moving the atoms mostly along c, with 56% of its kinetic energy on Bi, 26% on F (11% on F4) and 19% on K. Under 40 cm⁻¹ the fit can be off by tens of cm⁻¹, and can hide a weak instability. A mode can be low because its atoms are heavy, so these shares needn't show which atom is held most loosely.", "At 600 K its phonons are strongly damped. Heat then also shifts their frequencies, which is left out, and can change the value by a third or more.", "A separate calculation of its harmonic spectrum, by frozen waves, found no imaginary mode at its own wavevectors.", "The remaining notes are on the crystal's structure and ground state.", "Learned potentials relaxed some other structures of this formula and put them higher, and DFT didn't calculate them, so one may still be lower.", "The ground state's band edges weren't searched for again with spin–orbit coupling, so its gap with that may be too wide."]}, "run_times": {"this_property": ["Drawing of randomly displaced supercells: 3 s on 4 vCPUs (AMD EPYC).", "r²SCAN single point, 50 runs: from 9 s (96 atoms, 2 k-points) to 70 s (160 atoms, 6 k-points) on 16 vCPUs, summing to 19 min.", "r²SCAN DFPT permittivity and Born charges with their ground state (32 atoms, 18 k-points, further k-points of its own for the field's response): 28 s on 16 vCPUs (AMD EPYC).", "phono3py and FourPhonon, phonon Boltzmann transport with three-phonon scattering and randomly sampled four-phonon processes, after a fit of force constants to given forces (32 atoms, 175 three-phonon q-points): 11 min on 16 vCPUs (Intel Xeon).", "Together these used 8.2 vCPU-hours."]}}